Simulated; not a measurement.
{"formula": "HgMnCl6", "space_group": "R-3m", "property": "magnetic ground state among collinear orders", "method": {"name": "r²SCAN+U+rVV10 (U = 1.7 eV on Mn)", "program": "dft", "known_error": "On oxides and halides with a U in our tests, it told rightly whether a magnet has a net moment or is an antiferromagnet in 158 of 184, missed measured ordered moments by 0.3 μB on average, and gave an order to 10 of 11 that really have none. Its competing phases and elements may have used any of our builds. Put on one zero, their energies agreed within 0.13 meV per atom in nine of ten, but about one magnetic run in fifty ended in another state."}, "notes": ["The moments are spins alone, and a site's is that within a sphere whose radius is about 0.4 of its atom's shortest bond.", "The values with spin–orbit coupling rest on a further run, with no atom moved and the spins started along c. All the others leave it out.", "In our tests on five chlorides and bromides, the gap in r²SCAN with a U was up to 1.5 eV too narrow."], "caution": "Some of these results are doubtful; see the notes after them.", "structure": {"cell": {"a": 12.234, "c": 6.505}, "sites": [["Hg", "3a", 0, 0, 0], ["Mn", "3b", 0, 0, 0.5], ["Cl", "18h", 0.0883, 0.9117, 0.2937]], "relaxed_in": "r²SCAN+U+rVV10 (U = 1.7 eV on Mn)", "starting_structure": "a calculated one from the Alexandria database"}, "values": {"magnetic_order": "antiferromagnetic", "kind_of_order_is_decided_in_this_method": true, "net_moment_μB_per_formula_unit": 0.0, "site_moments_μB": {"Mn": [3.2, -3.2], "Cl": [0.06, -0.06]}, "with_spin_orbit": {"sizes_of_spin_moments_μB": {"Mn": 3.2}}, "without_it_on_the_same_k_points": {"sizes_of_spin_moments_μB": {"Mn": 3.2}}, "list_of_orders": [{"order": "the ground state's order (spins opposed in all of the Mn–Mn pairs at 6.50 Å and 1/3 at 7.39 Å)", "energy_meV_per_magnetic_atom": -1.8}, {"order": "spins opposed in all of the Mn–Mn pairs at 6.50 Å and all at 7.39 Å", "energy_meV_per_magnetic_atom": -0.7}, {"order": "parallel spins", "energy_meV_per_magnetic_atom": 0}, {"order": "spins opposed in none of the Mn–Mn pairs at 6.50 Å and 2/3 at 7.39 Å", "energy_meV_per_magnetic_atom": 1.2}]}, "ground_state": {"method": "r²SCAN+U+rVV10", "program": "dft", "energy_above_hull_meV_per_atom": 145}, "notes_on_the_results": {"notes": ["By their coarse meshes of k-points, the list's energies can be several meV off.", "Spins are opposed in all of the Mn–Mn pairs at 6.50 Å and in 1/3 at 7.39 Å. The spins form alternating (101) layers, 5.5 Å apart. With its spins parallel, the net moment is 3.00 μB per formula unit, which counts the spin outside the spheres too.", "This is the lowest state found from four collinear starts. The list's distances and energies, per Mn, are from rougher runs with fewer k-points, on the structure relaxed from parallel spins. With the full k-points, and relaxed only where that promised a gain, this state lies 1.8 meV per Mn below parallel spins. Relaxing this order promised next to no gain, so its structure is the one to which the parallel start relaxed."]}}